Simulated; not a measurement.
{"series": "Ions by the loss of OMe from Hf(OMe)2X, in the gas", "what_changes": "the ligand X", "about": "These values are gathered from the members' own records, and the series may have further members that aren't given here. A pair of members is compared in the methods that have both. The methods disagree on it if two put it in opposite orders, each by more than any stated margin, and it's otherwise too close to tell if one is within that margin. Signs are counted likewise. A percentage is null where the mean size is within the margin. Agreement between methods doesn't show that they're right.", "quantities": [{"quantity": "the threshold at 0 K of dissociative attachment, with the electron on what is lost, in eV", "methods_and_checks": ["A threshold is the least energy that an electron has to bring for the parts at rest, with no barrier or resonance calculated, and a negative one means that the step gives out energy. Single points in PySCF, in a triple-zeta basis with diffuse functions (quadruple zeta for CCSD(T)), on ωB97X-D3(BJ) structures, with a shared spin–orbit shift and, unless the value is vertical, zero-point energy. A member may never have been made. Each ion has the lowest form that any start reached. Other isomers weren't searched for, and may lie lower. Thresholds of attachment aren't checked against measurements."], "members": [{"member": "e⁻ + HfCp(OMe)2 → HfCp(OMe) + OCH3⁻ (X = Cp)", "note": "In ωB97M-V, HfCp(OMe) is a mixture of spins (⟨S²⟩ is 0.26, against 0.00 for a pure singlet), and no energy is corrected for that.", "ωB97M-V": 3.44, "PBE0-D3(BJ)": 3.55, "r²SCAN-D4": 3.65, "B2GP-PLYP-D3(BJ)": 3.64}, {"member": "e⁻ + HfCl(OMe)2 → HfCl(OMe) + OCH3⁻ (X = Cl)", "ωB97M-V": 3.43, "PBE0-D3(BJ)": 3.69, "r²SCAN-D4": 3.78, "B2GP-PLYP-D3(BJ)": 3.59, "CCSD(T)": 3.45}, {"member": "e⁻ + Hf(OMe)3 → Hf(OMe)2 + OCH3⁻ (X = OMe, methoxo)", "ωB97M-V": 3.25, "PBE0-D3(BJ)": 3.47, "r²SCAN-D4": 3.8, "B2GP-PLYP-D3(BJ)": 3.38, "CCSD(T)": 3.27}], "agreement": {"margin": 0.05, "all methods": {"on_each_member's_sign": {"agree": 3, "disagree": 0}, "on_each_pair's_order": {"agree": 0, "disagree": 1, "too_close_to_tell": 2}}, "PBE0-D3(BJ) against ωB97M-V": {"on_each_member's_sign": {"agree": 3, "disagree": 0}, "on_each_pair's_order": {"agree": 2, "disagree": 0, "too_close_to_tell": 1}, "mean_difference": 0.197, "mean_absolute_difference_as_percent_of_the_mean_size": 5.8, "mean_absolute_difference_in_changes_between_members_as_percent_of_their_mean_size": 78.9}, "r²SCAN-D4 against ωB97M-V": {"on_each_member's_sign": {"agree": 3, "disagree": 0}, "on_each_pair's_order": {"agree": 0, "disagree": 1, "too_close_to_tell": 2}, "mean_difference": 0.37, "mean_absolute_difference_as_percent_of_the_mean_size": 11.0, "mean_absolute_difference_in_changes_between_members_as_percent_of_their_mean_size": 178.9}, "B2GP-PLYP-D3(BJ) against ωB97M-V": {"on_each_member's_sign": {"agree": 3, "disagree": 0}, "on_each_pair's_order": {"agree": 2, "disagree": 0, "too_close_to_tell": 1}, "mean_difference": 0.163, "mean_absolute_difference_as_percent_of_the_mean_size": 4.8, "mean_absolute_difference_in_changes_between_members_as_percent_of_their_mean_size": 36.8}, "CCSD(T) against ωB97M-V": {"on_each_member's_sign": {"agree": 2, "disagree": 0}, "on_each_pair's_order": {"agree": 1, "disagree": 0}, "mean_difference": 0.02, "mean_absolute_difference_as_percent_of_the_mean_size": 0.6, "mean_absolute_difference_in_changes_between_members_as_percent_of_their_mean_size": 0.0}}}, {"quantity": "the threshold at 0 K of dissociative ionisation, in eV", "methods_and_checks": ["A threshold is the least energy that an electron has to bring for the parts at rest, with no barrier or resonance calculated, and a negative one means that the step gives out energy. Single points in PySCF, in a triple-zeta basis with diffuse functions (quadruple zeta for CCSD(T)), on ωB97X-D3(BJ) structures, with a shared spin–orbit shift and, unless the value is vertical, zero-point energy. A member may never have been made. Each ion has the lowest form that any start reached. Other isomers weren't searched for, and may lie lower. The check that follows covers only the members that are marked as within it. On 16 measured thresholds of dissociative ionisation (of halomethanes, three hydrides and three carbonyls), ωB97M-V is off by a mean of 0.25 eV (2.1%), which passes the limit of 3% that was set beforehand, as do its trends."], "members": [{"member": "e⁻ + HfCp(OMe)2 → HfCp(OMe)⁺ + OCH3 + 2 e⁻ (X = Cp)", "ωB97M-V": 10.87, "PBE0-D3(BJ)": 10.71, "r²SCAN-D4": 10.81, "B2GP-PLYP-D3(BJ)": 10.95}, {"member": "e⁻ + HfCl(OMe)2 → HfCl(OMe)⁺ + OCH3 + 2 e⁻ (X = Cl)", "ωB97M-V": 11.87, "PBE0-D3(BJ)": 11.7, "r²SCAN-D4": 11.76, "B2GP-PLYP-D3(BJ)": 11.91, "CCSD(T)": 12.0}, {"member": "e⁻ + Hf(OMe)3 → Hf(OMe)2⁺ + OCH3 + 2 e⁻ (X = OMe, methoxo)", "ωB97M-V": 11.03, "PBE0-D3(BJ)": 10.85, "r²SCAN-D4": 10.92, "B2GP-PLYP-D3(BJ)": 11.03, "CCSD(T)": 11.16}], "agreement": {"margin": 0.05, "all methods": {"on_each_member's_sign": {"agree": 3, "disagree": 0}, "on_each_pair's_order": {"agree": 3, "disagree": 0}}, "PBE0-D3(BJ) against ωB97M-V": {"on_each_member's_sign": {"agree": 3, "disagree": 0}, "on_each_pair's_order": {"agree": 3, "disagree": 0}, "mean_difference": -0.17, "mean_absolute_difference_as_percent_of_the_mean_size": 1.5, "mean_absolute_difference_in_changes_between_members_as_percent_of_their_mean_size": 2.0}, "r²SCAN-D4 against ωB97M-V": {"on_each_member's_sign": {"agree": 3, "disagree": 0}, "on_each_pair's_order": {"agree": 3, "disagree": 0}, "mean_difference": -0.0933, "mean_absolute_difference_as_percent_of_the_mean_size": 0.8, "mean_absolute_difference_in_changes_between_members_as_percent_of_their_mean_size": 5.0}, "B2GP-PLYP-D3(BJ) against ωB97M-V": {"on_each_member's_sign": {"agree": 3, "disagree": 0}, "on_each_pair's_order": {"agree": 3, "disagree": 0}, "mean_difference": 0.04, "mean_absolute_difference_as_percent_of_the_mean_size": 0.4, "mean_absolute_difference_in_changes_between_members_as_percent_of_their_mean_size": 8.0}, "CCSD(T) against ωB97M-V": {"on_each_member's_sign": {"agree": 2, "disagree": 0}, "on_each_pair's_order": {"agree": 1, "disagree": 0}, "mean_difference": 0.13, "mean_absolute_difference_as_percent_of_the_mean_size": 1.1, "mean_absolute_difference_in_changes_between_members_as_percent_of_their_mean_size": 0.0}}}, {"quantity": "the threshold at 0 K of dissociative attachment, with the electron on what remains, in eV", "methods_and_checks": ["A threshold is the least energy that an electron has to bring for the parts at rest, with no barrier or resonance calculated, and a negative one means that the step gives out energy. Single points in PySCF, in a triple-zeta basis with diffuse functions (quadruple zeta for CCSD(T)), on ωB97X-D3(BJ) structures, with a shared spin–orbit shift and, unless the value is vertical, zero-point energy. A member may never have been made. Each ion has the lowest form that any start reached. Other isomers weren't searched for, and may lie lower. Thresholds of attachment aren't checked against measurements."], "members": [{"member": "e⁻ + HfCp(OMe)2 → HfCp(OMe)⁻ + OCH3 (X = Cp)", "note": "In the reference determinant of B2GP-PLYP-D3(BJ), HfCp(OMe)⁻ is a mixture of spins (⟨S²⟩ is 0.94, against 0.75 for a pure doublet), which makes B2GP-PLYP-D3(BJ) less sure.", "ωB97M-V": 4.7, "PBE0-D3(BJ)": 4.63, "r²SCAN-D4": 4.7, "B2GP-PLYP-D3(BJ)": 4.86}, {"member": "e⁻ + HfCl(OMe)2 → HfCl(OMe)⁻ + OCH3 (X = Cl)", "ωB97M-V": 4.23, "PBE0-D3(BJ)": 4.25, "r²SCAN-D4": 4.39, "B2GP-PLYP-D3(BJ)": 4.41, "CCSD(T)": 4.32}, {"member": "e⁻ + Hf(OMe)3 → Hf(OMe)2⁻ + OCH3 (X = OMe, methoxo)", "ωB97M-V": 4.61, "PBE0-D3(BJ)": 4.58, "r²SCAN-D4": 4.69, "B2GP-PLYP-D3(BJ)": 4.78, "CCSD(T)": 4.68}], "agreement": {"margin": 0.05, "all methods": {"on_each_member's_sign": {"agree": 3, "disagree": 0}, "on_each_pair's_order": {"agree": 2, "disagree": 0, "too_close_to_tell": 1}}, "PBE0-D3(BJ) against ωB97M-V": {"on_each_member's_sign": {"agree": 3, "disagree": 0}, "on_each_pair's_order": {"agree": 2, "disagree": 0, "too_close_to_tell": 1}, "mean_difference": -0.0267, "mean_absolute_difference_as_percent_of_the_mean_size": 0.9, "mean_absolute_difference_in_changes_between_members_as_percent_of_their_mean_size": 19.1}, "r²SCAN-D4 against ωB97M-V": {"on_each_member's_sign": {"agree": 3, "disagree": 0}, "on_each_pair's_order": {"agree": 2, "disagree": 0, "too_close_to_tell": 1}, "mean_difference": 0.08, "mean_absolute_difference_as_percent_of_the_mean_size": 1.8, "mean_absolute_difference_in_changes_between_members_as_percent_of_their_mean_size": 34.0}, "B2GP-PLYP-D3(BJ) against ωB97M-V": {"on_each_member's_sign": {"agree": 3, "disagree": 0}, "on_each_pair's_order": {"agree": 3, "disagree": 0}, "mean_difference": 0.17, "mean_absolute_difference_as_percent_of_the_mean_size": 3.8, "mean_absolute_difference_in_changes_between_members_as_percent_of_their_mean_size": 4.3}, "CCSD(T) against ωB97M-V": {"on_each_member's_sign": {"agree": 2, "disagree": 0}, "on_each_pair's_order": {"agree": 1, "disagree": 0}, "mean_difference": 0.08, "mean_absolute_difference_as_percent_of_the_mean_size": 1.8, "mean_absolute_difference_in_changes_between_members_as_percent_of_their_mean_size": 5.3}}}]}